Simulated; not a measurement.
{"formula": "MgIn3Ga", "space_group": "P-1", "property": "relaxed structure and formation energy", "method": {"name": "r²SCAN", "program": "dft", "known_error": "On alloys and other crystals with few anions or none in our tests, it missed measured formation enthalpies by 0.05 eV per atom and volumes by 1.5% on average. Its competing phases and elements may have used any of our builds. Put on one zero, their energies agreed within 0.13 meV per atom in nine of ten, but about one magnetic run in fifty ended in another state."}, "notes": ["The hull is built from a list of measured and predicted phases of these elements, in the same method. Most of those were relaxed by a learned potential and then loosely by DFT, which in a few left the potential's cell as it was.", "The states at the Fermi level are averaged over about 0.1 eV.", "A label such as In1 counts that element's sites, in the structure's order.", "The crystal's structure is within 0.1 Å of space group C2/m.", "The formation energy is relative to hcp Mg, tetragonal In and α-Ga.", "Our list of phases has no other structure of this formula, so none was compared."], "caution": "Some of these results are doubtful; see the notes after them.", "structure": {"cell": {"a": 4.257, "b": 6.1, "c": 9.246, "alpha": 89.47, "beta": 76.94, "gamma": 90.16}, "sites": [["Mg", "2i", 0.0986, -0.0047, 0.3006], ["In", "2i", 0.112, 0.508, 0.2764], ["In", "2i", 0.2852, 0.2356, 0.9275], ["In", "2i", 0.4939, 0.7483, 0.5132], ["Ga", "2i", 0.3231, 0.7598, 0.8546]], "relaxed_in": "r²SCAN", "before_relaxation": {"source": "a calculated one from the Alexandria database", "space_group": "P-1", "cell": {"a": 4.419, "b": 6.541, "c": 8.731, "alpha": 79.04, "beta": 76.35, "gamma": 89.98}, "sites": [["Mg", "2i", 0.0997, 0.0549, 0.2925], ["In", "2i", 0.1081, 0.5421, 0.2859], ["In", "2i", 0.2958, 0.1557, 0.91], ["In", "2i", 0.4979, 0.7565, 0.4977], ["Ga", "2i", 0.3022, 0.6474, 0.9021]]}}, "values": {"formation_energy_eV_per_atom": -0.027, "energy_above_hull_meV_per_atom": 67, "cohesive_energy_eV_per_atom": 2.38, "band_gap_eV": 0.0, "states_at_fermi_level_per_eV_per_atom": 0.36, "unenhanced_sommerfeld_coefficient_mJ_per_K2_per_mol_of_atoms": 0.85, "density_g_per_cm3": 6.23, "volume_Å3_per_atom": 23.39, "magnetic_order": "none", "dimensions_of_bonding": 3, "is_polar": false, "nearest_neighbours_Å": {"In–Ga": 2.89, "Mg–Ga": 2.94, "In–In": 3.04}, "neighbours": {"Mg": "2 Ga at 2.94 and 2.95 Å, 9 In at 2.98 to 3.65 Å and 1 Mg at 3.59 Å [distorted cuboctahedron]", "In1": "2 Ga at 2.93 and 2.94 Å, 2 Mg at 2.98 and 3.13 Å and 7 In at 3.20 to 3.57 Å", "In2": "4 Ga at 2.89 to 3.26 Å, 3 In (1 at 3.20, 1 at 3.21 and 1 at 3.57 Å) and 3 Mg (1 at 3.27, 1 at 3.30 and 1 at 3.65 Å)", "In3": "6 In at 3.04 to 3.37 Å, 1 Ga at 3.08 Å and 4 Mg at 3.13 to 3.23 Å", "Ga": "7 In at 2.89 to 3.26 Å and 2 Mg at 2.94 and 2.95 Å"}, "lowest_mixture_of_other_formulas": [{"formula": "MgInGa", "space_group": "F-43m", "share_of_atoms": 0.6, "formation_energy_eV_per_atom": -0.144, "structure_is_from": "Alexandria"}, {"formula": "In", "space_group": "Cmce", "share_of_atoms": 0.4, "formation_energy_eV_per_atom": -0.019, "lies_below_the_elements_reference": true, "structure_is_by_analogy": true}], "energy_above_that_mixture_meV_per_atom": 67}, "notes_on_the_results": {"notes": ["DFT reaches this structure both by itself and after a learned potential has taken the relaxation's first steps. No distortion of lower symmetry was looked for, except any that an order of spins or orbitals brings, so the crystal may be unstable against one.", "The crystal's relaxation moved far from the starting structure.", "No moments survive from a start with parallel spins."]}, "run_times": {"relaxation_and_ground_state": ["The learned potential PET-MAD, first guess at the structure, which DFT may not use (10 atoms): 11 s on 4 vCPUs (AMD EPYC).", "r²SCAN single point, 2 runs (10 atoms, spin-polarised): 20 s (48 k-points) and 26 s (54 k-points) on 4 vCPUs (AMD EPYC).", "r²SCAN single point, 2 runs (10 atoms, 144 k-points, light settings): 6 s and 12 s (spin-polarised) on 16 vCPUs (AMD EPYC).", "r²SCAN relaxation, 5 runs (10 atoms): from 11 s (72 k-points, 5 steps) to 44 s (420 k-points, 7 steps) on 16 vCPUs (AMD EPYC), summing to 2.4 min.", "r²SCAN single point with band energies (10 atoms, 216 k-points, bands at 502 k-points): 21 s on 16 vCPUs (AMD EPYC).", "Together these used 53 vCPU-minutes."]}}